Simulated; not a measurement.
{"formula": "MnPd2Au", "space_group": "Fm-3m", "property": "magnetic ground state among collinear orders", "method": {"name": "r²SCAN", "program": "dft", "known_error": "On metals of V to Ni other than oxides and halides in our tests, it told rightly whether a magnet has a net moment or is an antiferromagnet in 82 of 96, made strong magnets' net moments 14% too large on average, and gave moments to 13 of 22 that have no magnetic order. Its competing phases and elements may have used any of our builds. Put on one zero, their energies agreed within 0.13 meV per atom in nine of ten, but about one magnetic run in fifty ended in another state."}, "notes": ["The moments are spins alone, and a site's is that within a sphere whose radius is about 0.4 of its atom's shortest bond.", "The values with spin–orbit coupling rest on a further run, with no atom moved and the spins started along c. All the others leave it out.", "Plain r²SCAN's moments in the antiferromagnetic metals that we tested were about right where the measured ones are large, but 1 to 2 μB too high where those are about 2 μB or less. Plain r²SCAN also gives moments, small or large, to many metals that have no magnetic order."], "caution": "Some of these results are doubtful; see the notes after them.", "structure": {"cell": {"a": 6.313}, "sites": [["Mn", "4a", 0, 0, 0], ["Pd", "8c", 0.25, 0.25, 0.25], ["Au", "4b", 0.5, 0.5, 0.5]], "relaxed_in": "r²SCAN", "starting_structure": "a calculated one from the Alexandria database"}, "values": {"magnetic_order": "antiferromagnetic", "kind_of_order_is_decided_in_this_method": false, "net_moment_μB_per_formula_unit": 0.0, "site_moments_μB": {"Mn": [4.29, -4.29], "Au": [0.04, -0.04]}, "with_spin_orbit": {"sizes_of_spin_moments_μB": {"Mn": 4.29}}, "without_it_on_the_same_k_points": {"sizes_of_spin_moments_μB": {"Mn": 4.29}}, "list_of_orders": [{"order": "the ground state's order (spins opposed in 2/3 of the Mn–Mn pairs at 4.46 Å and none at 6.31 Å)", "energy_meV_per_magnetic_atom": -26}, {"order": "spins opposed in half of the Mn–Mn pairs at 4.46 Å and all at 6.31 Å", "energy_meV_per_magnetic_atom": -16.0}, {"order": "spins opposed in 2/3 of the Mn–Mn pairs at 4.46 Å and 1/3 at 6.31 Å", "energy_meV_per_magnetic_atom": -9.6}, {"order": "parallel spins", "energy_meV_per_magnetic_atom": 0}]}, "ground_state": {"method": "r²SCAN", "program": "dft", "energy_above_hull_meV_per_atom": 64}, "notes_on_the_results": {"notes": ["By their coarse meshes of k-points, the list's energies can be several meV off.", "The crystal lies 64 meV per atom above another structure of this formula, one from Alexandria in space group P4/mmm.", "The magnetic order is undecided, since the lowest states are too close to rank with confidence. One of them has a net moment of 4.7 μB per formula unit, and the values are for another. Spins are opposed in 2/3 of the Mn–Mn pairs at 4.46 Å and in none at 6.31 Å. The spins form alternating (100) layers, 3.2 Å apart.", "This is the lowest state found from four collinear starts. The list's distances and energies, per Mn, are from rougher runs with fewer k-points, on the structure relaxed from parallel spins. With the full k-points, and relaxed only where that promised a gain, this state lies 3.6 meV per Mn below parallel spins. Relaxing this order promised next to no gain, so its structure is the one to which the parallel start relaxed.", "The list's differences are far larger than the final runs', so its states probably have other fillings of the orbitals, and those differences aren't couplings of the spins."]}}